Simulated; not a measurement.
{"material": "amorphous Hf₀.₈Y₀.₂O₁.₁₆N₀.₅ on monolayer WSe₂", "family": "amorphous insulators on monolayer channels", "design": {"channel": "WSe2", "host": "Hf", "guest": "Y", "share": 0.2, "nitrogen": 0.3}, "what": "one periodic stack of amorphous Hf₀.₈Y₀.₂O₁.₁₆N₀.₅ and monolayer WSe₂, with two interfaces", "formula": "Hf36W12Y9H8N23O55Se24", "method": "A stack is periodic, with one perfect trigonal prismatic sheet of 12 formula units between the two faces of a film of the insulator. The film was melted and quenched alone by the learned potential PET-MAD, with every mass set to 25 u, and four hydrogens on each face, which extra anions balance (two H₂O in an oxide). Restraints kept it within 21 Å, the anions apart, and each hydrogen on an anion near its face. That potential, with D3's dispersion, laid the sheet on the film and set the stack's height. Then r²SCAN+rVV10 relaxed its atoms for up to about eight steps at Γ, and r²SCAN at one other k-point lined up the sheet and the film's middle by the potentials at their atoms. The insulator's edges are medians over 6 cells of the glass alone, which PET-MAD quenched and r²SCAN relaxed. They are from PBE0 with 1/ε∞ of exact exchange, in one snapshot of PET-MAD's zero-point and 300 K vibrations. The sheet is cut from the 2H crystal, as r²SCAN+rVV10 relaxes that. Its edges are the free sheet's in HSE06, each moved as spin–orbit coupling moves r²SCAN's. The code is our DFT code, but for the crystal, the spin–orbit shifts and the glass's ε∞, which are VASP's.", "check_against_measurements": {"summary": "This method failed its check, against 20 barriers for holes by photoemission on MoS₂ and WS₂ of one or more layers. A change of insulator was 1.31 eV off (root mean square), where 0.5 was allowed and predicting no change gives 1.28. The values were 1.0 eV off, and the worst, one each of TiO₂ and ZnO, 2.5 eV. Three changes of channel on silica were 0.95 eV off, against 0.57. Six conduction edges by internal photoemission were from 0.4 eV too low to 1.4 eV too high. These figures are from before hydrogen was tethered to the anions in the melt. The channel's gap, which the barrier for electrons subtracts, is unchecked, as are the density, the permittivity and the bonds.", "properties": {}}, "caveats": ["The barriers rest on the dipoles of the film's faces, which the potential and the assumed amount of hydrogen set, and the standard errors leave that out. The potential feels no long-range field, and nothing keeps a film unpolarised. So a stack's barriers are for the film's middle, between faces whose own can differ by 2 eV. An insulator that is grown on a sheet may meet it quite differently, and its screening of the sheet's gap isn't included.", "A stack has a gap if r²SCAN gives it over 0.3 eV at its one k-point. The others are averaged in, and the mean is unsound if they are the majority.", "By our own rule, a cell is partly crystallised if its cations' strongest Bragg peak is over half a perfect crystal's. Glassy ones have 0.15 to 0.4 of it, and some lie between.", "The hybrid's gaps of these glasses can miss those of real films by about 2 eV either way. Silica's is 9.9 eV against a measured 8.9 (Afanas'ev and Stesmans, 2000).", "The quick quench leaves defects in some films, such as molecules of water, or silicon with under four anions."], "this_stack": {"electron_barrier_ev": 2.302, "hole_barrier_ev": 0.205, "r2scan_gap_at_one_k_point_ev": 1.232}, "mean_of_all_stacks": {"electron_barrier_ev": 1.687, "hole_barrier_ev": 0.821, "percent_with_a_gap": 100.0}, "partly_crystallised": false, "strongest_bragg_peak_of_the_cations": 0.286, "closest_pair_across_without_hydrogen": {"atoms": "Se–O", "angstrom": 2.94}, "hydrogens_on_no_anion": 0, "oxygens_with_two_or_more_hydrogens": 0, "quench_ps": 13.8, "structure_from_learned_potential": {"lattice_angstrom": [[11.424, 0.0, 0.0], [-5.712, 9.894, 0.0], [0.0, 0.0, 22.801]], "sites_fractional": [["W", 0.1393, 0.6302, 0.0759], ["Se", 0.8004, 0.294, 0.0027], ["Se", 0.8039, 0.2966, 0.1488], ["W", 0.3031, 0.9617, 0.0774], ["Se", 0.972, 0.6311, 0.0049], ["Se", 0.97, 0.6278, 0.1482], ["W", 0.1359, 0.1275, 0.0745], ["Se", 0.8024, 0.7949, 0.0039], ["Se", 0.802, 0.7946, 0.1495], ["W", 0.3047, 0.464, 0.0738], ["Se", 0.9672, 0.1256, 0.002], ["Se", 0.9701, 0.1288, 0.1475], ["W", 0.4699, 0.7954, 0.0769], ["Se", 0.136, 0.4625, 0.0018], ["Se", 0.1361, 0.4594, 0.1461], ["W", 0.4705, 0.2935, 0.0751], ["Se", 0.1365, 0.9601, 0.0029], ["Se", 0.1356, 0.9638, 0.1494], ["W", 0.6351, 0.6286, 0.0758], ["Se", 0.3037, 0.2939, 0.0016], ["Se", 0.3051, 0.2972, 0.1452], ["W", 0.8017, 0.9607, 0.0764], ["Se", 0.4717, 0.6321, 0.0021], ["Se", 0.4684, 0.627, 0.1489], ["W", 0.636, 0.1283, 0.0773], ["Se", 0.3048, 0.7972, 0.0035], ["Se", 0.3035, 0.7947, 0.1503], ["W", 0.8024, 0.4609, 0.0756], ["Se", 0.469, 0.1249, 0.0038], ["Se", 0.4698, 0.1298, 0.15], ["W", 0.9697, 0.7969, 0.0767], ["Se", 0.6356, 0.4606, 0.0026], ["Se", 0.636, 0.4608, 0.1478], ["W", 0.9681, 0.2943, 0.0747], ["Se", 0.6358, 0.9619, 0.0037], ["Se", 0.6369, 0.9613, 0.1506], ["O", 0.2126, 0.034, 0.302], ["O", 0.8111, 0.038, 0.8186], ["N", 0.4736, 0.7077, 0.3175], ["Hf", 0.8544, 0.7221, 0.6314], ["Y", 0.4616, 0.401, 0.6014], ["Hf", 0.7755, 0.1284, 0.6339], ["N", 0.2775, 0.039, 0.4104], ["O", 0.5765, 0.0692, 0.2797], ["Hf", 0.0893, 0.7995, 0.5178], ["Hf", 0.856, 0.9856, 0.3955], ["Hf", 0.9595, 0.0079, 0.8497], ["O", 0.6591, 0.7001, 0.7869], ["O", 0.1305, 0.6463, 0.5426], ["Hf", 0.607, 0.9028, 0.3025], ["Hf", 0.1213, 0.9144, 0.776], ["Hf", 0.8595, 0.2287, 0.7704], ["N", 0.5758, 0.1915, 0.3853], ["N", 0.4818, 0.3467, 0.4911], ["N", 0.2035, 0.0279, 0.7042], ["O", 0.4891, 0.6076, 0.5219], ["O", 0.8695, 0.8203, 0.8752], ["O", 0.3769, 0.4193, 0.8588], ["O", 0.9024, 0.2467, 0.2646], ["Y", 0.0496, 0.3022, 0.4429], ["O", 0.8955, 0.765, 0.5361], ["N", 0.2077, 0.6811, 0.7045], ["Hf", 0.9267, 0.98, 0.5461], ["O", 0.733, 0.8018, 0.6665], ["N", 0.8596, 0.5158, 0.6241], ["Hf", 0.1993, 0.3947, 0.8259], ["N", 0.6798, 0.4555, 0.7905], ["Hf", 0.1437, 0.8631, 0.3612], ["N", 0.5569, 0.5496, 0.4059], ["O", 0.6214, 0.5714, 0.2766], ["Hf", 0.314, 0.6617, 0.5207], ["O", 0.0644, 0.7815, 0.6149], ["Y", 0.4859, 0.9602, 0.4332], ["O", 0.7497, 0.2424, 0.7017], ["Hf", 0.2844, 0.5316, 0.6741], ["N", 0.4303, 0.3027, 0.3397], ["N", 0.2617, 0.4196, 0.3765], ["Y", 0.7695, 0.3902, 0.54], ["O", 0.1988, 0.5329, 0.2781], ["N", 0.217, 0.4474, 0.5091], ["O", 0.4545, 0.063, 0.7695], ["O", 0.5077, 0.114, 0.4979], ["O", 0.3242, 0.7089, 0.4349], ["O", 0.1162, 0.0038, 0.5277], ["O", 0.1418, 0.5224, 0.8487], ["Hf", 0.0683, 0.604, 0.6297], ["Hf", 0.3718, 0.439, 0.4612], ["Hf", 0.2917, 0.6864, 0.3487], ["O", 0.8139, 0.5613, 0.8869], ["O", 0.7734, 0.793, 0.428], ["N", 0.3958, 0.9939, 0.6534], ["Y", 0.7829, 0.6968, 0.343], ["Hf", 0.3136, 0.2184, 0.8528], ["Hf", 0.0709, 0.3307, 0.3054], ["Y", 0.0628, 0.1247, 0.6951], ["O", 0.0951, 0.6531, 0.3517], ["O", 0.5601, 0.3556, 0.6797], ["O", 0.8346, 0.6473, 0.7147], ["Hf", 0.1192, 0.3275, 0.5825], ["Hf", 0.4123, 0.1631, 0.7111], ["O", 0.2254, 0.2311, 0.4558], ["O", 0.9313, 0.4499, 0.7541], ["N", 0.2514, 0.337, 0.6416], ["Hf", 0.4479, 0.51, 0.3329], ["Hf", 0.1032, 0.6094, 0.7825], ["N", 0.3422, 0.2545, 0.7693], ["O", 0.9894, 0.9481, 0.6292], ["O", 0.3715, 0.6829, 0.6092], ["N", 0.2857, 0.9296, 0.5396], ["N", 0.9534, 0.9319, 0.7677], ["O", 0.2667, 0.8229, 0.8026], ["O", 0.9233, 0.0832, 0.4721], ["O", 0.3493, 0.1784, 0.5902], ["O", 0.7259, 0.8391, 0.5416], ["O", 0.0539, 0.279, 0.7647], ["O", 0.6194, 0.9461, 0.6202], ["Hf", 0.391, 0.8808, 0.7238], ["Y", 0.4968, 0.4847, 0.7576], ["Hf", 0.2107, 0.9876, 0.6156], ["O", 0.9769, 0.7751, 0.282], ["N", 0.0865, 0.4409, 0.6351], ["O", 0.0327, 0.737, 0.4358], ["O", 0.671, 0.602, 0.5869], ["Hf", 0.685, 0.3649, 0.8621], ["Hf", 0.8153, 0.6749, 0.8106], ["O", 0.7795, 0.4851, 0.359], ["Hf", 0.2301, 0.19, 0.3677], ["Hf", 0.7661, 0.4378, 0.7056], ["N", 0.7797, 0.2619, 0.8464], ["N", 0.6838, 0.0019, 0.3795], ["Hf", 0.5805, 0.7457, 0.6048], ["Hf", 0.5869, 0.3729, 0.4084], ["O", 0.3129, 0.5134, 0.7596], ["Hf", 0.4291, 0.099, 0.3253], ["N", 0.0208, 0.1569, 0.357], ["O", 0.4859, 0.8584, 0.5197], ["O", 0.1719, 0.2354, 0.2669], ["O", 0.0111, 0.7146, 0.8001], ["Hf", 0.3294, 0.1263, 0.495], ["Y", 0.7538, 0.2159, 0.3344], ["Hf", 0.9395, 0.5318, 0.4102], ["O", 0.4883, 0.2012, 0.8666], ["O", 0.7825, 0.8908, 0.3005], ["O", 0.4845, 0.572, 0.6652], ["Hf", 0.7299, 0.8823, 0.7469], ["O", 0.8406, 0.0771, 0.709], ["O", 0.6768, 0.1938, 0.5834], ["O", 0.1665, 0.0131, 0.85], ["N", 0.3475, 0.8858, 0.3422], ["O", 0.9838, 0.9071, 0.3647], ["N", 0.9423, 0.1461, 0.5923], ["O", 0.1224, 0.2082, 0.8678], ["O", 0.97, 0.3792, 0.3701], ["Hf", 0.4877, 0.0037, 0.5717], ["Y", 0.0077, 0.9978, 0.2743], ["Hf", 0.6929, 0.6585, 0.4934], ["O", 0.7628, 0.5229, 0.4689], ["O", 0.9212, 0.405, 0.4779], ["O", 0.5464, 0.8581, 0.7372], ["H", 0.6316, 0.4999, 0.2597], ["H", 0.2375, 0.2645, 0.2353], ["H", 0.9852, 0.7212, 0.2514], ["H", 0.1784, 0.5638, 0.2422], ["H", 0.3073, 0.8653, 0.8393], ["H", 0.8733, 0.6091, 0.9193], ["H", 0.7544, 0.1843, 0.875], ["H", 0.4819, 0.1397, 0.8323]]}, "structure_after_r2scan": {"lattice_angstrom": [[11.424, 0.0, 0.0], [-5.712, 9.894, 0.0], [0.0, 0.0, 22.801]], "sites_fractional": [["W", 0.1245, 0.5593, 0.0736], ["Se", 0.7887, 0.2249, 0.9997], ["Se", 0.7888, 0.2252, 0.1466], ["W", 0.289, 0.8926, 0.0726], ["Se", 0.9588, 0.5589, 0.001], ["Se", 0.9564, 0.5586, 0.1469], ["W", 0.1228, 0.0576, 0.0713], ["Se", 0.7872, 0.7265, 0.0014], ["Se", 0.7884, 0.725, 0.1476], ["W", 0.29, 0.3937, 0.0717], ["Se", 0.9538, 0.0582, 0.9997], ["Se", 0.9576, 0.0605, 0.1451], ["W", 0.4562, 0.7254, 0.0741], ["Se", 0.1229, 0.3937, 0.9988], ["Se", 0.1236, 0.392, 0.1458], ["W", 0.4574, 0.2238, 0.0712], ["Se", 0.1209, 0.8897, 0.9985], ["Se", 0.123, 0.8934, 0.146], ["W", 0.6217, 0.5594, 0.0738], ["Se", 0.2904, 0.2258, 0.9984], ["Se", 0.292, 0.2252, 0.143], ["W", 0.7883, 0.8917, 0.074], ["Se", 0.4574, 0.5615, 0.9993], ["Se", 0.4543, 0.5574, 0.1472], ["W", 0.622, 0.0589, 0.0733], ["Se", 0.2904, 0.7254, 1.0], ["Se", 0.29, 0.7275, 0.1468], ["W", 0.7901, 0.3916, 0.0732], ["Se", 0.456, 0.0562, 0.9986], ["Se", 0.455, 0.0591, 0.1462], ["W", 0.9552, 0.7258, 0.0736], ["Se", 0.6245, 0.3938, 0.9996], ["Se", 0.6219, 0.3904, 0.1457], ["W", 0.9562, 0.2275, 0.0727], ["Se", 0.6224, 0.8917, 0.0004], ["Se", 0.6222, 0.8931, 0.1478], ["O", 0.2175, 0.0524, 0.3015], ["O", 0.8124, 0.0581, 0.819], ["N", 0.4765, 0.7225, 0.3161], ["Hf", 0.8557, 0.74, 0.6317], ["Y", 0.4656, 0.4202, 0.6023], ["Hf", 0.777, 0.1469, 0.6348], ["N", 0.2844, 0.061, 0.4098], ["O", 0.5857, 0.0866, 0.2789], ["Hf", 0.092, 0.8176, 0.519], ["Hf", 0.8627, 0.0034, 0.3973], ["Hf", 0.9604, 0.0275, 0.8501], ["O", 0.66, 0.7197, 0.7877], ["O", 0.1326, 0.6649, 0.5434], ["Hf", 0.6125, 0.9186, 0.3032], ["Hf", 0.1225, 0.9308, 0.7766], ["Hf", 0.8639, 0.249, 0.771], ["N", 0.586, 0.2114, 0.385], ["N", 0.4911, 0.3681, 0.4911], ["N", 0.2056, 0.05, 0.7059], ["O", 0.4932, 0.6274, 0.5216], ["O", 0.8702, 0.8435, 0.88], ["O", 0.3747, 0.4333, 0.8656], ["O", 0.9124, 0.2674, 0.2632], ["Y", 0.0573, 0.3227, 0.4426], ["O", 0.8988, 0.7832, 0.5364], ["N", 0.2096, 0.6986, 0.7067], ["Hf", 0.9304, 0.999, 0.5471], ["O", 0.7348, 0.8206, 0.6664], ["N", 0.8617, 0.5366, 0.6245], ["Hf", 0.2031, 0.4136, 0.8282], ["N", 0.6857, 0.4778, 0.7914], ["Hf", 0.1496, 0.8818, 0.3616], ["N", 0.5651, 0.5699, 0.4058], ["O", 0.6268, 0.5827, 0.2751], ["Hf", 0.3151, 0.6791, 0.5217], ["O", 0.068, 0.8023, 0.6159], ["Y", 0.4922, 0.9773, 0.4347], ["O", 0.7529, 0.2618, 0.7027], ["Hf", 0.2871, 0.5502, 0.6756], ["N", 0.4381, 0.3208, 0.3395], ["N", 0.2676, 0.4387, 0.3753], ["Y", 0.7726, 0.408, 0.5395], ["O", 0.1943, 0.5554, 0.2754], ["N", 0.2217, 0.4655, 0.5093], ["O", 0.4575, 0.0808, 0.7711], ["O", 0.5124, 0.1322, 0.4981], ["O", 0.3295, 0.726, 0.4354], ["O", 0.1186, 0.0208, 0.5281], ["O", 0.1465, 0.5417, 0.851], ["Hf", 0.0706, 0.6245, 0.6314], ["Hf", 0.3796, 0.4599, 0.4619], ["Hf", 0.2974, 0.7053, 0.3487], ["O", 0.8078, 0.5839, 0.8896], ["O", 0.7804, 0.8114, 0.4285], ["N", 0.3961, 0.013, 0.6549], ["Y", 0.7879, 0.7153, 0.3425], ["Hf", 0.3155, 0.2363, 0.8549], ["Hf", 0.0803, 0.3516, 0.3046], ["Y", 0.0652, 0.1459, 0.6947], ["O", 0.1004, 0.6729, 0.3502], ["O", 0.5629, 0.3758, 0.6814], ["O", 0.8364, 0.6666, 0.7154], ["Hf", 0.1213, 0.3476, 0.5833], ["Hf", 0.4164, 0.1822, 0.7135], ["O", 0.2331, 0.2523, 0.4559], ["O", 0.9365, 0.4703, 0.754], ["N", 0.2525, 0.3555, 0.6427], ["Hf", 0.4558, 0.5289, 0.3331], ["Hf", 0.1054, 0.6281, 0.785], ["N", 0.352, 0.2776, 0.7723], ["O", 0.9915, 0.9679, 0.63], ["O", 0.3731, 0.7014, 0.61], ["N", 0.2898, 0.9491, 0.5404], ["N", 0.9479, 0.9391, 0.7697], ["O", 0.268, 0.8435, 0.803], ["O", 0.9305, 0.1035, 0.4725], ["O", 0.3513, 0.1985, 0.5899], ["O", 0.7304, 0.8582, 0.542], ["O", 0.0578, 0.297, 0.7662], ["O", 0.6213, 0.9651, 0.6212], ["Hf", 0.3933, 0.8988, 0.7244], ["Y", 0.5032, 0.5062, 0.756], ["Hf", 0.2133, 0.0082, 0.6168], ["O", 0.9794, 0.7925, 0.281], ["N", 0.091, 0.4628, 0.6352], ["O", 0.0411, 0.7562, 0.4362], ["O", 0.6736, 0.6202, 0.5868], ["Hf", 0.6873, 0.3874, 0.8631], ["Hf", 0.8189, 0.7005, 0.8116], ["O", 0.7871, 0.5081, 0.3588], ["Hf", 0.2384, 0.2092, 0.3682], ["Hf", 0.7702, 0.457, 0.7063], ["N", 0.7889, 0.2903, 0.8474], ["N", 0.6902, 0.0185, 0.3797], ["Hf", 0.5829, 0.766, 0.6044], ["Hf", 0.5959, 0.3925, 0.408], ["O", 0.3167, 0.5286, 0.7611], ["Hf", 0.4374, 0.1173, 0.3262], ["N", 0.0273, 0.1729, 0.3555], ["O", 0.4899, 0.8755, 0.5215], ["O", 0.1794, 0.2563, 0.2637], ["O", 0.0118, 0.7311, 0.8027], ["Hf", 0.3344, 0.1458, 0.4955], ["Y", 0.7622, 0.2313, 0.3348], ["Hf", 0.946, 0.5515, 0.41], ["O", 0.4918, 0.2202, 0.8712], ["O", 0.7856, 0.9066, 0.2986], ["O", 0.4867, 0.5908, 0.6654], ["Hf", 0.7324, 0.9011, 0.7464], ["O", 0.8447, 0.0967, 0.7095], ["O", 0.6794, 0.2137, 0.5846], ["O", 0.1663, 0.032, 0.8496], ["N", 0.3547, 0.9046, 0.3433], ["O", 0.988, 0.9233, 0.3646], ["N", 0.9455, 0.1662, 0.5938], ["O", 0.1222, 0.2254, 0.8703], ["O", 0.9779, 0.3985, 0.3691], ["Hf", 0.4897, 0.022, 0.5727], ["Y", 0.0138, 0.0199, 0.2771], ["Hf", 0.6978, 0.6766, 0.4938], ["O", 0.7712, 0.5434, 0.4685], ["O", 0.9255, 0.4221, 0.4771], ["O", 0.5485, 0.8761, 0.7366], ["H", 0.6337, 0.5035, 0.2666], ["H", 0.2568, 0.2836, 0.2387], ["H", 0.9864, 0.7343, 0.2524], ["H", 0.134, 0.5803, 0.2565], ["H", 0.3134, 0.8911, 0.8383], ["H", 0.8676, 0.6415, 0.9197], ["H", 0.7576, 0.2091, 0.8748], ["H", 0.4851, 0.1586, 0.8378]]}, "definitions": "The barrier for holes is the channel's valence edge less the insulator's, and that for electrons is the insulator's conduction edge less the channel's. By our own rule, the glass's valence edge passes over one filled level for every 20 anions, which in oxides usually puts it 0.2 to 0.7 eV under the highest, and with nitrogen can put it further. Its conduction edge passes over up to as many empty levels that are spread over fewer than ten atoms.", "run_times": ["r²SCAN and HSE06 on the channel in our DFT code, 2 runs (3 to 12 atoms): 24 to 45 s each on 16 vCPUs (AMD EPYC, Intel Xeon).", "melt, quench and vibrations of the glass with PET-MAD, 6 runs (106 atoms): 1,800 to 2,693 s each on 4 vCPUs (AMD EPYC).", "r²SCAN relaxation of the glass in our DFT code, 6 runs (106 atoms): 135 to 585 s each on 16 vCPUs (AMD EPYC).", "levels of the glass in our DFT code, once with HSE06 and twice with dielectric-dependent PBE0, 6 runs (106 atoms): 565 to 1,145 s each on 16 vCPUs (AMD EPYC).", "melt and quench of the film with PET-MAD, 16 runs (131 atoms): 1,920 to 2,799 s each on 4 vCPUs (AMD EPYC).", "relaxation of the sheet on the film with PET-MAD and D3, 16 runs (167 atoms): 515 to 703 s each on 4 vCPUs (AMD EPYC).", "r²SCAN+rVV10 relaxation of the stack in our DFT code, 16 runs (167 atoms): 125 to 230 s each on 16 vCPUs (AMD EPYC)."]}